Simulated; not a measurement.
{"formula": "BiMnVO5", "space_group": "P-1", "property": "lattice thermal conductivity", "of": {"temperature_K": 300}, "method": {"name": "the phonons' Boltzmann equation with three-phonon, four-phonon and isotope scattering but none by spins, and wave-like tunnelling between branches, on forces from r²SCAN+U", "program": "The DFT code, phono3py 4.13 and FourPhonon 1.3, with our own scripts for the force constants", "known_error": "In our test of r²SCAN near 300 K on 44 crystals that are bonded in three dimensions, it lay typically 13% above single crystals' measured values and 50% above polycrystals', and one in ten was off by a factor of 2. None of those was a metal or a magnet, or held hydrogen."}, "notes": ["The crystal is taken as perfectly ordered, and any mixing of its elements on one kind of site, as in a solid solution, would usually lower the conductivity, and greatly if their masses differ widely.", "The conductivity is a mean over directions, for the perfect lattice as it is at 0 K, whether or not that survives to this temperature.", "The force constants were fitted to the forces in 70 randomly displaced supercells, with Born charges found by perturbation theory with PBEsol+U, on the crystal as relaxed in that, with a U of 3.9 eV on Mn and 2.4 eV on V.", "The forces are those of the antiferromagnetic state that was calculated, at 0 K. Heat that the spins carry is left out, and so is their scattering of phonons. That scattering would lower the lattice's part, above all where the spins are disordered. In our test at 300 K, MnF₂, MnO and MnTe, and NiO and Fe₂O₃ with a U, came out at 0.7 to 1.4 times their measured conductivities, but Cr₂O₃ at 3.4 times.", "The strongest bonds set the cubic forces' share, which says little of a loosely held atom.", "The carriers' medians are weighted by the heat that each mode carries, and that of the free path needn't be the product of the other two. These medians follow whichever modes still carry the heat, so more scattering can raise them.", "Branches are counted from the lowest at each wavevector.", "The phonons' mesh has 441 wavevectors, and a listed mode's share of the heat is that of all its equivalent wavevectors together. The modes nearest Γ also stand for the longer waves that the mesh misses, so their shares, and those of the lowest frequencies, depend on the mesh.", "Tunnelling between branches is in the conductivity, and is left out of the shares of the heat and of the medians.", "The grains' walls are taken to scatter every phonon. The values by axis within one grain have the bulk crystal's tunnelling.", "The heat capacity and the diffusivity too are the vibrations' alone.", "Wavevectors q are in the reciprocal axes of the conventional cell.", "The vibrations are calculated without spin–orbit coupling, which can shift them with such heavy atoms.", "The remaining notes are on the crystal's structure and ground state.", "In our tests on oxides, the gap in r²SCAN with a U missed measured ones by 0.5 eV on average, and was about as often too wide as too narrow.", "r²SCAN+U can choose the wrong magnetic order, or give one to a crystal that really has none."], "structure": {"cell": {"a": 5.371, "b": 6.926, "c": 7.005, "alpha": 109.93, "beta": 107.81, "gamma": 96.54}, "sites": [["Bi", "2i", 0.0987, 0.2582, 0.0351], ["Mn", "2i", 0.3275, 0.868, 0.7252], ["V", "2i", 0.341, 0.3195, 0.6152], ["O", "2i", 0.0916, 0.2828, 0.3714], ["O", "2i", 0.2229, 0.1602, 0.7293], ["O", "2i", 0.2636, 0.9994, 0.0506], ["O", "2i", 0.3818, 0.7438, 0.4253], ["O", "2i", 0.4311, 0.5851, 0.7892]], "relaxed_in": "r²SCAN+U (U = 1.7 eV on Mn and 1 eV on V)", "starting_structure": "a calculated one from the Materials Project"}, "values": {"conductivity_W_per_m_K": 3.3, "conductivity_by_axis_W_per_m_K": {"a": 3.4, "b": 3.0, "c": 3.5}, "principal_conductivities_W_per_m_K": [2.4, 3.5, 3.9], "isotopically_pure_conductivity_W_per_m_K": 3.3, "conductivity_in_100_nm_grains_W_per_m_K": 2.3, "conductivity_by_axis_within_one_100_nm_grain_W_per_m_K": {"a": 2.2, "b": 2.2, "c": 2.5}, "frequency_below_which_heat_is_carried_in_100_nm_grains_cm-1": {"50%": 47, "90%": 233}, "percent_of_heat_by_the_lowest_three_branches_in_100_nm_grains": 72, "lattice_thermal_diffusivity_mm2_per_s": 1.4, "isochoric_heat_capacity_MJ_per_m3_K": 2.28, "heat_carriers": {"median_free_path_nm": 40, "median_speed_km_per_s": 2.2, "median_lifetime_ps": 17, "percent_of_heat_capacity_that_carries_half_the_heat": 0.64}, "frequency_below_which_heat_is_carried_cm-1": {"50%": 37, "90%": 153}, "percent_of_heat_by_frequency_cm-1": {"0 to 50": 67, "50 to 100": 18, "100 to 150": 5, "150 to 200": 2, "200 to 250": 2, "250 to 300": 1, "300 to 350": 1, "over 350": 4}, "percent_of_heat_by_branch": {"1": 32, "2": 29, "3": 20, "4": 2, "5": 2, "6": 1, "7 to 48": 15}, "modes_that_carry_the_most_heat": [{"branch": 2, "at": "q = (1/9, 0, 0)", "equivalent_wavevectors": 2, "frequency_cm-1": 20, "speed_km_per_s": 2.6, "lifetime_ps": 100, "percent_of_heat": 3.3}, {"branch": 3, "at": "q = (0, 0, 1/7)", "equivalent_wavevectors": 2, "frequency_cm-1": 33, "speed_km_per_s": 4.2, "lifetime_ps": 27, "percent_of_heat": 2.4}, {"branch": 2, "at": "q = (0, 0, 1/7)", "equivalent_wavevectors": 2, "frequency_cm-1": 23, "speed_km_per_s": 3.3, "lifetime_ps": 43, "percent_of_heat": 2.3}, {"branch": 3, "at": "q = (1/9, 0, 0)", "equivalent_wavevectors": 2, "frequency_cm-1": 31, "speed_km_per_s": 4.0, "lifetime_ps": 25, "percent_of_heat": 2.0}, {"branch": 1, "at": "q = (0, 1/7, 0)", "equivalent_wavevectors": 2, "frequency_cm-1": 14, "speed_km_per_s": 2.3, "lifetime_ps": 75, "percent_of_heat": 2.0}, {"branch": 1, "at": "q = (1/9, 0, 0)", "equivalent_wavevectors": 2, "frequency_cm-1": 12, "speed_km_per_s": 1.8, "lifetime_ps": 120, "percent_of_heat": 2.0}, {"branch": 3, "at": "q = (0, 1/7, 0)", "equivalent_wavevectors": 2, "frequency_cm-1": 33, "speed_km_per_s": 4.1, "lifetime_ps": 23, "percent_of_heat": 1.9}, {"branch": 2, "at": "q = (1/9, 0, −1/7)", "equivalent_wavevectors": 2, "frequency_cm-1": 21, "speed_km_per_s": 2.5, "lifetime_ps": 60, "percent_of_heat": 1.9}], "heat_capacity_weighted_anharmonic_linewidth_percent_of_frequency": 3.0, "cubic_forces_at_classical_thermal_displacements_percent_of_harmonic": 15, "four_phonon_percent_of_heat_carrying_phonons_scattering": 7, "tunnelling_percent_of_conductivity": 10}, "ground_state": {"method": "r²SCAN+U", "program": "dft", "energy_above_hull_meV_per_atom": 0, "magnetic_order": "antiferromagnetic"}, "notes_on_the_results": {"notes": ["The direction of the lowest principal value lies 42° from b.", "The conductivity would be 7% higher without four-phonon scattering, and unchanged in the relaxation-time approximation.", "Our own correction for the longest sound waves, which phono3py's mesh samples poorly, gives 15% of the conductivity.", "Tunnelling isn't calculated again for the mean values without four-phonon scattering, with one isotope of each element and in grains, but is held at 0.32 W/(m K).", "By the fitted force constants, the lowest optical mode at Γ is 60 cm⁻¹, with 81% of its kinetic energy on Bi and 10% on Mn; and the lowest mode of the waves that double the cell, at q = (0, 1/2, 1/2), is 35 cm⁻¹, with 64% of its kinetic energy on Bi, 14% on O and 13% on Mn. Under 40 cm⁻¹ the fit can be off by tens of cm⁻¹, and can hide a weak instability.", "A separate calculation of its harmonic spectrum, by frozen waves, found no imaginary mode at its own wavevectors."]}, "run_times": {"this_property": ["Drawing of randomly displaced supercells: 4 s on 4 vCPUs (AMD EPYC).", "r²SCAN+U single point, 74 runs (spin-polarised): from 28 s (96 atoms, 4 k-points) to 3.4 min (160 atoms, 2×2×2 k-mesh) on 16 vCPUs (AMD EPYC), summing to 75 min.", "PBEsol+U single point, 2 runs (32 atoms, spin-polarised): 42 s (3×3×3 k-mesh) and 91 s (96 k-points) on 4 vCPUs (Intel Xeon).", "PBEsol+U relaxation (32 atoms, 3×3×3 k-mesh, spin-polarised, 6 steps): 44 s on 4 vCPUs (AMD EPYC 9R45).", "PBEsol+U single point with band energies (32 atoms, 96 k-points, bands at 104 k-points, spin-polarised): 54 s on 16 vCPUs (AMD EPYC).", "PBEsol+U single point with band energies (32 atoms, 96 k-points, bands at 22 k-points, spin-polarised): 2.2 min on 4 vCPUs (Intel Xeon 6975P-C).", "PBEsol+U DFPT permittivity and Born charges with their ground state (32 atoms, 36 k-points, 4×4×4 k-mesh for the field's response in a reduced basis, spin-polarised): 11 min on 16 vCPUs (AMD EPYC).", "phono3py and FourPhonon, phonon Boltzmann transport with three-phonon scattering and randomly sampled four-phonon processes, after a fit of force constants to given forces (16 atoms, 441 three-phonon q-points): 13 min on 16 vCPUs (AMD EPYC).", "Together these used 27 vCPU-hours."]}}